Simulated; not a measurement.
{"formula": "Rb2AgFeCl6", "space_group": "Fm-3m", "property": "refractive index and optical absorption", "method": {"name": "r²SCAN+U+rVV10 by independent particles, moved to HSE06's gap, without excitons, local fields, phonons or spin–orbit coupling", "program": "dft", "known_error": "We have no test on magnets, and in our tests on 54 other crystals with direct gaps over 1.2 eV, it missed the refractive index measured below the gap by 3% on average."}, "notes": ["In a magnet one shift for all transitions is crude, and those within an ion's own shell, which colour many such crystals, are missing. Its magnetic order, with its orbitals, has less symmetry than the given structure, and so adds to any difference between polarisations. Domains, or warmth, would average that part out.", "The onsets share the error of HSE06's gap. In our tests on 44 magnetic insulators of 3d metals, HSE06 missed the measured gap, mostly an edge of absorption, by 0.7 eV on average, and was usually too wide.", "The remaining notes are on the crystal's structure and ground state.", "In our tests on five chlorides and bromides, the gap in r²SCAN with a U was up to 1.5 eV too narrow.", "r²SCAN+U+rVV10 can choose the wrong magnetic order, or give one to a crystal that really has none."], "caution": "Some of these results are doubtful; see the notes after them.", "structure": {"cell": {"a": 10.073}, "sites": [["Rb", "8c", 0.25, 0.25, 0.25], ["Ag", "4a", 0, 0, 0], ["Fe", "4b", 0.5, 0.5, 0.5], ["Cl", "24e", 0.2623, 0, 0]], "relaxed_in": "r²SCAN+U+rVV10 (U = 2.5 eV on Fe)", "starting_structure": "a calculated one from the Alexandria database"}, "values": {"refractive_index_at_long_wavelengths": 2.04, "electronic_permittivity": 4.15, "refractive_index_at_589_nm": 2.33, "abbe_number": null, "onset_of_direct_absorption_at_1_per_μm_eV": 2.51, "onset_above_band_gap_eV": 0.46, "onset_of_direct_absorption_at_10_per_μm_eV": 2.56, "direct_absorption_at_589_nm_per_μm": 0, "efficiency_of_an_ideal_solar_cell_0.5_μm_thick_by_direct_absorption_percent": 10.7}, "ground_state": {"method": "r²SCAN+U+rVV10", "program": "dft", "energy_above_hull_meV_per_atom": 0, "magnetic_order": "antiferromagnetic"}, "notes_on_the_results": {"notes": ["Every transition is moved up by 0.92 eV, which makes the least direct gap 2.05 eV, as in HSE06. That is also its band gap.", "The transition across r²SCAN+U+rVV10's least direct gap is forbidden or nearly so: its Kane energy 2|p|²/m is under 0.01 eV. The first transition at that point whose mean Kane energy is 1 eV or more lies 0.85 eV higher.", "Direct absorption that is under 1 per μm, but can still matter in a thick piece, begins at the least direct gap of 2.05 eV.", "The polarisations' onsets lie close together: their spread, from where one reaches 1 per μm to where all do, is 0.02 eV.", "Up to 9 eV, the mean ε₂, smoothed by 0.1 eV, has peaks of 7.8 at 2.9 eV, 2.3 at 4.3 eV and 1.2 at 6.7 eV.", "The mean index rises by 0.8934 from 656 to 486 nm, for an Abbe number of 1.5, which doesn't count, since the crystal absorbs at or near those wavelengths.", "Sunlight (AM1.5G) offers 13.4 mA/cm² above the band gap of 2.05 eV, of which a film 500 nm thick on a mirror, with no reflection at its front, absorbs 6.7. With only the radiative loss of a perfect absorber with that gap, a film's efficiency would be 10.7%.", "The order of its spins splits polarisations that the given structure makes alike, so the spread of the onsets is unsure, and the birefringence may owe something to that order.", "The remaining notes are on the crystal's structure and ground state.", "In its magnetic order, a distortion strains the crystal by up to 0.5% and shifts atoms by up to 0.01 Å, which is averaged out in the structure that is given."]}, "run_times": {"this_property": ["HSE06 single point with band energies (20 atoms, 18 k-points, bands at 5 k-points, spin-polarised): 38 s on 16 vCPUs (AMD EPYC).", "r²SCAN+U+rVV10 single point with independent-particle optics (20 atoms, 72 k-points, 198 bands, k·p interpolation between the k-points, spin-polarised): 59 s on 16 vCPUs (AMD EPYC).", "r²SCAN+U+rVV10 single point with independent-particle optics (20 atoms, 72 k-points, 1 k-point for the optics, 40 empty bands, spin-polarised): 32 s on 16 vCPUs (AMD EPYC).", "Together these used 34 vCPU-minutes."]}}